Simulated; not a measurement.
{"formula": "Sr4Pt2Bi5", "space_group": "P2/m", "property": "plasma frequency and Fermi velocity", "method": {"name": "r²SCAN+rVV10", "program": "The DFT code and BoltzTraP2 26.3.1", "known_error": "In our tests on 28 metals, its plasma frequencies missed the measured ones by 13% in the median and were mostly too high, most of all in the magnets Fe and FeSn, at 1.7 and 2.6 times the measured."}, "notes": ["BoltzTraP2 interpolated the bands from 1220 irreducible k-points. The sums over the Fermi surface are at 300 K, without spin–orbit coupling. The plasma frequency is Drude's, unscreened. All electrons are taken to have one mean free path λ, which isn't calculated. Correlations that make electrons heavier are left out."], "structure": {"cell": {"a": 7.839, "b": 4.624, "c": 9.406, "beta": 91.12}, "sites": [["Sr", "2m", 0.2708, 0, 0.5889], ["Sr", "2m", 0.2825, 0, 0.1366], ["Pt", "2n", 0.4152, 0.5, 0.3749], ["Bi", "1b", 0, 0.5, 0], ["Bi", "2n", 0.069, 0.5, 0.3411], ["Bi", "2n", 0.3829, 0.5, 0.8619]], "relaxed_in": "r²SCAN+rVV10", "starting_structure": "a calculated one from the Alexandria database"}, "values": {"plasma_frequency_eV": 3.03, "rms_fermi_velocity_1e5_m_per_s": 5.31, "resistivity_times_mean_free_path_1e-16_ohm_m2": 30.9, "lowest_plasma_frequency_eV": 2.52, "highest_plasma_frequency_eV": 3.79, "resistivity_times_mean_free_path_along_best_axis_1e-16_ohm_m2": 21.4, "resistivity_times_mean_free_path_along_worst_axis_1e-16_ohm_m2": 40.8}, "ground_state": {"method": "r²SCAN+rVV10", "program": "dft", "energy_above_hull_meV_per_atom": 55, "magnetic_order": "none"}, "notes_on_the_results": {"notes": ["The plasma frequency is 3.79 eV at 4° from [10−1], 2.62 along b and 2.52 at 14° from [101], with a root mean square of 3.03. On their own k-mesh, these sums have 0.39 states per eV and atom at the Fermi level.", "The resistivity times λ is 21.4 × 10⁻¹⁶ Ω m² along [10−1], 38.7 along b and 40.8 at 12° from [101], with a harmonic mean of 30.9."]}, "run_times": {"this_property": ["r²SCAN+rVV10 single point with band energies, 7 runs (11 atoms, 140 k-points): from 16 s (bands at 70 k-points) to 54 s (bands at 1,220 k-points) on 16 vCPUs, summing to 4.0 min.", "BoltzTraP2, band interpolation and Boltzmann transport, 4 runs (11 atoms, 6 bands): from 4 s (70 irreducible k-points) to 11 s (1,220 irreducible k-points) on 4 vCPUs (AMD EPYC), summing to 28 s.", "Together these used 66 vCPU-minutes."]}}